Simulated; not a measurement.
{"formula": "FrHgSbTe3", "space_group": "P2_1/m", "property": "Mössbauer parameters", "of": {"nucleus": "121Sb"}, "method": {"name": "r²SCAN+rVV10", "program": "dft", "known_error": "In our tests its isomer shifts missed 16 measured ones by 0.5 mm/s on average, and its quadrupole couplings missed 83 measured ones of various elements, three of them Sb's, by 10% in the median."}, "notes": ["The parameters are for atoms at rest. Velocities are for the γ ray of 37.13 keV. The coupling is eQVzz, for the ground level's tabulated quadrupole moment Q of −543 mb (Stone, IAEA, INDC(NDS)-0833, 2021).", "The isomer shift is against InSb, from the density at the nucleus by a straight line that is fitted to the measured shifts of 16 sites. In our tests that line put InSb itself at +0.47 mm/s, and not at zero. How well it ranks similar crystals hasn't been tested.", "Spin–orbit coupling is left out, which can move the gradients at and beside Hg, Sb and Te. In our tests it moved some heavy elements' by next to nothing, and Bi's in Bi₂Se₃ by over half.", "The remaining notes are on the crystal's structure and ground state.", "Nearly all the compounds of Fr from which the hull is built are copies of like elements' compounds, so a missing competing phase is likelier than usual.", "Without spin–orbit coupling, a narrow gap in r²SCAN+rVV10 of a compound of Sb, Te, Hg or Tl can be too wide as well as too narrow.", "With spin–orbit coupling a gap in r²SCAN+rVV10 is usually too narrow, so it needn't be nearer the real one than the gap without."], "values": {"sites": {"Sb": {"isomer_shift_mm_per_s": -6.55, "quadrupole_coupling_mm_per_s": 3.75, "Vzz_1e21_V_per_m2": -8.56, "asymmetry": 0.17, "Vzz_axis": "towards a neighbouring Te"}}}, "structure": {"cell": {"a": 9.684, "b": 4.56, "c": 11.169, "beta": 109.9}, "sites": [["Fr", "2e", 0.231, 0.25, 0.2788], ["Hg", "2e", 0.0806, 0.25, 0.63], ["Sb", "2e", 0.6773, 0.25, 0.1181], ["Te", "2e", 0.1117, 0.25, 0.8913], ["Te", "2e", 0.5276, 0.25, 0.8503], ["Te", "2e", 0.7804, 0.25, 0.4401]], "relaxed_in": "r²SCAN+rVV10", "starting_structure": "a guess, made by putting other elements into another crystal's structure, with its cell estimated from like compounds, by learned potentials and a fit to DFT's volumes"}, "ground_state": {"method": "r²SCAN+rVV10", "program": "dft", "energy_above_hull_meV_per_atom": 0, "magnetic_order": "none"}, "notes_on_the_results": {"notes": ["By Löwdin's projections, Sb's valence shell holds 1.94 s and 2.68 p electrons, of which the p orbital along the axis of Vzz holds 0.92 electrons, and the two across it 0.88 each on average. These counts move charge from anions to cations, so they compare only between sites with like neighbours, and to about 0.03 electron. In our tests an imbalance of under 0.2 electron followed the gradient poorly. In a few test crystals an s electron was worth about −19 mm/s of shift, and a p electron +1."]}, "run_times": {"this_property": ["r²SCAN+rVV10 single point with electric field gradients (12 atoms, 80 k-points): 26 s on 16 vCPUs (Intel Xeon).", "r²SCAN+rVV10 single point (12 atoms, 80 k-points): 31 s on 16 vCPUs (Intel Xeon).", "Together these used 15 vCPU-minutes."]}}